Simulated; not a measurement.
{"formula": "Ag3Cu3P2S8", "space_group": "P1", "property": "point defect", "of": {"defect": "Cd on Ag's site", "site": ["Ag", "1a", 0.0079, 0.474, 0.7398]}, "method": {"name": "HSE06 supercell at one k-point, with the atoms held where r²SCAN left them after a search in PBEsol, and corrected for its size", "program": "VASP 6.6.1, with our DFT code for the band gap and the permittivities, and pydefect 0.10.1 for the correction", "known_error": "Twenty donors' levels were 0.13 eV from measured ones on average, but the eight deeper than 0.1 eV were 0.3 off and the worst 1.2."}, "notes": ["Only the nearest neighbours are listed, so longer bonds may be left out.", "The remaining notes are on the crystal's structure and ground state.", "r²SCAN puts Cu's and Ag's filled d levels too high, so such a compound's gap is typically 0.6 to 1.1 eV too narrow, and can close."], "values": {"host_band_gap_eV": 2.33, "stable_charges": [1, -1], "transition_levels": [{"charges": "+1/-1", "above_valence_band_eV": 2.02, "below_conduction_band_eV": 0.31}]}, "structure": {"cell": {"a": 6.261, "b": 6.365, "c": 7.705, "alpha": 89.59, "beta": 89.63, "gamma": 89.48}, "sites": [["Ag", "1a", 0, 0, 0], ["Ag", "1a", 0.0079, 0.474, 0.7398], ["Ag", "1a", 0.4834, 0.2983, 0.4914], ["Cu", "1a", 0.0023, 0.4863, 0.2464], ["Cu", "1a", 0.4877, 0.8577, 0.7512], ["Cu", "1a", 0.494, 0.8416, 0.2468], ["P", "1a", 0.4944, 0.3482, 0.0019], ["P", "1a", 0.9805, 0.974, 0.4919], ["S", "1a", 0.313, 0.9351, 0.4967], ["S", "1a", 0.3624, 0.5026, 0.2161], ["S", "1a", 0.4001, 0.0326, 1.0012], ["S", "1a", 0.4005, 0.5022, 0.7772], ["S", "1a", 0.821, 0.363, 0.0141], ["S", "1a", 0.8521, 0.8471, 0.7159], ["S", "1a", 0.859, 0.8161, 0.278], ["S", "1a", 0.8894, 0.2846, 0.4752]], "relaxed_in": "r²SCAN", "starting_structure": "a calculated one from the Materials Project"}, "ground_state": {"method": "r²SCAN", "program": "our DFT code", "energy_above_hull_meV_per_atom": 6, "magnetic_order": "none"}, "notes_on_the_results": {"notes": ["Charges from +1 to −1 were calculated, in a supercell of 64 atoms whose images lie 11.8 Å apart. There, at one mean-value k-point, away from Γ, VASP relaxed 13 defect structures with PBEsol, and then, with r²SCAN, the best at each charge that the defect held. A relaxation stops, often at its first step in the second functional, once it is predicted to gain under 4 meV more in the first or 8 meV in the second, and that gain is counted. One that runs out of steps may have up to 50 meV left. The size correction (after Kumagai and Oba) uses a static permittivity of 9.3 to 9.9 by axis. Of three sites it is on the one that is lowest at a charge of +1, by 0.02 and 0.02 eV in PBEsol. Its other charges were started only there, and on another site its levels may differ.", "VASP then ran HSE06 on three of the defect's structures and on the perfect cell, with the atoms held. Those are the states that were stable in r²SCAN or might become so, and the hybrid hasn't tested any other charge. The valence-band top is the perfect cell's highest level, moved by r²SCAN's step from its k-point to the true top, and the gap of 2.3 eV is HSE06's by our DFT code.", "As the Fermi level rises through the gap, the defect's charge goes from +1 to −1. (+1/−1) lies 2.02 eV above the valence-band top and 0.31 eV below the conduction-band bottom. It takes more than one electron at once (negative U), and there the charge 0 lies 0.10 eV higher.", "Counting from the valence-band top, the study from r²SCAN's energies, in the same gap, has (+1/−1) at 1.91 eV.", "At a charge of +1, it has 4 S at 2.51 to 2.54 Å, where Ag had 4 S at 2.48 to 2.56 Å. At a charge of −1, it has 4 S at 2.40 to 2.59 Å, where Ag had 4 S at 2.48 to 2.56 Å, and one S atom has moved 0.7 Å off its site."]}, "run_times": {"this_property": ["Our DFT code, r²SCAN single point (16 atoms, 36 k-points): 21 s on 4 vCPUs (AMD EPYC).", "Our DFT code, HSE06 single point with band energies (16 atoms, 54 k-points, bands at 4 k-points): 3.0 min on 32 vCPUs (AMD EPYC).", "Our DFT code, r²SCAN single point with band energies (16 atoms, 64 k-points, bands at 4 k-points): 13 s on 16 vCPUs (AMD EPYC).", "Our DFT code, r²SCAN DFPT Γ-point phonons, permittivity and Born charges with their ground state (16 atoms, 54 k-points, further k-points of its own for the field's response): 3.4 min on 16 vCPUs (AMD EPYC).", "pydefect, finite-size charge corrections, 22 runs: 2 to 4 s each on 4 vCPUs, summing to 50 s.", "Its runs, timed or not, include those on the perfect crystal, and the semilocal search for the defect's structures."]}}